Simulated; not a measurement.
{"formula": "LaZrAu2Ga2", "space_group": "P-6m2", "property": "orbital make-up of the electronic states", "method": {"name": "r²SCAN, with Löwdin's projections of the states", "program": "our DFT code", "known_error": "In our tests on 61 crystals, our DFT code and VASP agreed within 0.05 eV on a centre and 1 point on a share nine times in ten, but another choice of orbitals often changes a share by 10 to 60% of itself, and typically moves a centre by 0.1 eV, or by 0.3 for an early metal's d and 0.7 for a metal's p."}, "notes": ["Our DFT code projects the states on free atoms' orbitals, made orthogonal by Löwdin's method, and our own script averages over energy, so counts and shares are approximate.", "A shell's centre is the mean energy of the middle 80% of its filled states, over all its element's atoms, and its marks are the means around their 10% and 90% points. Its count includes its share of the bonds, so a formally empty shell has one too.", "Energies are from the Fermi level, and states are counted down to −12 eV, or −17 for La 5d, Zr 4d, Ga 4s and Ga 4p. A shell may have gaps between its marks, so its centre is a mean and needn't be a level. Weight in a distant band can pull a mark far out, and the centre too.", "Densities of states are of both spins, and are converged to about 5%, except beside narrow peaks and in dips. Those at the Fermi level are averaged over about 0.1 eV, so beside a steep edge they take in its tail.", "The rest of the states lies in shells that aren't named, such as most elements' outer s, or in no orbital, as between the atoms. Most metals' empty p shells aren't projected on, so their neighbours' counts and shares take in part of that weight.", "The d shell of La is wide enough to take in part of the neighbours' states, so its weight in the filled states and at the Fermi level can be too high.", "The f shell of La is empty in the free atom, so its count is mixed in from other states, and its weight in the filled states and at the Fermi level depends much on the projection.", "These states are calculated without spin–orbit coupling, which would split Au 5d."], "caution": "The crystal's structure or ground state is in some doubt; see the notes after the results.", "structure": {"cell": {"a": 4.474, "c": 7.298}, "sites": [["La", "1a", 0, 0, 0], ["Zr", "1b", 0, 0, 0.5], ["Au", "2h", "1/3", "2/3", 0.2898], ["Ga", "2i", "2/3", "1/3", 0.3023]], "relaxed_in": "r²SCAN", "starting_structure": "a calculated one from the Open Quantum Materials Database"}, "values": {"filled_shells": {"La 5d": {"electrons_per_atom": 2.1, "centre_eV": -2.28, "lower_mark_eV": -6.6, "upper_mark_eV": -0.2}, "La 4f": {"electrons_per_atom": 0.2, "centre_eV": -1.93, "lower_mark_eV": -5.5, "upper_mark_eV": -0.2}, "Zr 4d": {"electrons_per_atom": 3.1, "centre_eV": -2.48, "lower_mark_eV": -6.6, "upper_mark_eV": -0.3}, "Au 5d": {"electrons_per_atom": 9.5, "centre_eV": -5.34, "lower_mark_eV": -6.2, "upper_mark_eV": -4.0}, "Ga 4s": {"electrons_per_atom": 1.2, "centre_eV": -6.84, "lower_mark_eV": -9.0, "upper_mark_eV": -2.7}, "Ga 4p": {"electrons_per_atom": 2.5, "centre_eV": -2.83, "lower_mark_eV": -6.5, "upper_mark_eV": -0.9}}, "states_at_the_fermi_level_per_eV_per_atom": 0.6, "mean_states_per_eV_per_atom_in_ranges_from_the_fermi_level": {"−1.5 to 0 eV": 0.55, "−0.3 to 0 eV": 0.54, "0 to 0.3 eV": 0.57, "0 to 1.5 eV": 0.66}, "shares_at_the_fermi_level_percent": {"La 5d": 37, "Zr 4d": 32, "Ga 4p": 12, "Au 5d": 5, "La 4f": 2, "Ga 4s": 1, "the rest": 11}, "states_at_the_fermi_level_per_eV_per_atom_of_its_element": {"La 5d": 1.32, "La 4f": 0.088, "Zr 4d": 1.14, "Au 5d": 0.092, "Ga 4s": 0.022, "Ga 4p": 0.22}}, "ground_state": {"method": "r²SCAN", "program": "our DFT code", "energy_above_hull_meV_per_atom": 8, "magnetic_order": "ferromagnetic"}, "notes_on_the_results": {"notes": ["Within 1.5 eV of the Fermi level the density of states, per eV and atom and averaged over about 0.1 eV, is highest (1.08) at +1.45 eV. Within 1.5 eV of the Fermi level it is lowest (0.18) at −0.60 eV.", "The remaining notes are on the crystal's structure and ground state.", "DFT often gives a metal weak moments that the real one lacks, so this one's may not be real."]}, "run_times": {"this_property": ["Our DFT code, r²SCAN single point with density of states (6 atoms, 405 k-points, 2,601-point k-mesh for the density of states, spin-polarised): 38 s on 16 vCPUs (AMD EPYC)."]}}